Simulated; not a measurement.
{"formula": "Sr2(O2)F2", "space_group": "C2/m", "property": "lattice thermal conductivity", "of": {"temperature_K": 300}, "method": {"name": "the phonons' Boltzmann equation with three-phonon, four-phonon and isotope scattering, and wave-like tunnelling between branches, on forces from r²SCAN", "program": "The DFT code, phono3py 4.13 and FourPhonon 1.3, with our own scripts for the force constants", "known_error": "In our test of r²SCAN near 300 K on 44 crystals that are bonded in three dimensions, it lay typically 13% above single crystals' measured values and 50% above polycrystals', and one in ten was off by a factor of 2."}, "notes": ["The crystal is taken as perfectly ordered, and any mixing of its elements on one kind of site, as in a solid solution, would usually lower the conductivity, and greatly if their masses differ widely.", "The conductivity is a mean over directions, for the perfect lattice as it is at 0 K, whether or not that survives to this temperature.", "The force constants were fitted to the forces in 244 randomly displaced supercells, with Born charges found by perturbation theory with r²SCAN.", "The strongest bonds set the cubic forces' share, which says little of a loosely held atom.", "The carriers' medians are weighted by the heat that each mode carries, and that of the free path needn't be the product of the other two. These medians follow whichever modes still carry the heat, so more scattering can raise them.", "Branches are counted from the lowest at each wavevector.", "The phonons' mesh has 2,106 wavevectors, and a listed mode's share of the heat is that of all its equivalent wavevectors together. The modes nearest Γ also stand for the longer waves that the mesh misses, so their shares, and those of the lowest frequencies, depend on the mesh.", "Tunnelling between branches is in the conductivity, and is left out of the shares of the heat and of the medians.", "Wavevectors q are in the reciprocal axes of the conventional cell.", "The remaining notes are on the crystal's structure and ground state.", "The gap in r²SCAN is typically 20 to 30% too narrow, by our tests."], "values": {"conductivity_W_per_m_K": 5.3, "conductivity_by_axis_W_per_m_K": {"a": 5.4, "b": 4.8, "c": 5.6}, "principal_conductivities_W_per_m_K": [4.8, 4.9, 6.1], "isotopically_pure_conductivity_W_per_m_K": 5.3, "conductivity_in_100_nm_grains_W_per_m_K": 3.9, "conductivity_by_axis_within_one_100_nm_grain_W_per_m_K": {"a": 4.0, "b": 3.6, "c": 4.1}, "frequency_below_which_heat_is_carried_in_100_nm_grains_cm-1": {"50%": 87, "90%": 174}, "percent_of_heat_by_the_lowest_three_branches_in_100_nm_grains": 71, "lattice_thermal_diffusivity_mm2_per_s": 2.3, "isochoric_heat_capacity_MJ_per_m3_K": 2.33, "heat_carriers": {"median_free_path_nm": 19, "median_speed_km_per_s": 2.7, "median_lifetime_ps": 6.3, "percent_of_heat_capacity_that_carries_half_the_heat": 1.6}, "frequency_below_which_heat_is_carried_cm-1": {"50%": 68, "90%": 155}, "percent_of_heat_by_frequency_cm-1": {"0 to 20": 7, "20 to 40": 20, "40 to 60": 17, "60 to 80": 14, "80 to 100": 11, "100 to 120": 9, "120 to 140": 8, "140 to 160": 5, "160 to 180": 3, "180 to 200": 2, "over 200": 5}, "percent_of_heat_by_branch": {"1": 24, "2": 28, "3": 26, "4": 8, "5": 5, "6": 3, "7 to 18": 6}, "modes_that_carry_the_most_heat": [{"branch": 3, "at": "q = (0, 0, 1/9)", "equivalent_wavevectors": 2, "frequency_cm-1": 31, "speed_km_per_s": 5.5, "lifetime_ps": 42, "percent_of_heat": 2.0}, {"branch": 3, "at": "q = (1/9, 0, 0)", "equivalent_wavevectors": 2, "frequency_cm-1": 28, "speed_km_per_s": 4.9, "lifetime_ps": 48, "percent_of_heat": 1.8}, {"branch": 3, "at": "q = (1/9, 1/13, 0)", "equivalent_wavevectors": 4, "frequency_cm-1": 43, "speed_km_per_s": 5.2, "lifetime_ps": 24, "percent_of_heat": 1.7}, {"branch": 2, "at": "q = (1/9, 0, 0)", "equivalent_wavevectors": 2, "frequency_cm-1": 16, "speed_km_per_s": 2.8, "lifetime_ps": 130, "percent_of_heat": 1.6}, {"branch": 2, "at": "q = (0, 1/13, 0)", "equivalent_wavevectors": 2, "frequency_cm-1": 19, "speed_km_per_s": 3.2, "lifetime_ps": 88, "percent_of_heat": 1.4}, {"branch": 3, "at": "q = (0, 1/13, 0)", "equivalent_wavevectors": 2, "frequency_cm-1": 31, "speed_km_per_s": 5.3, "lifetime_ps": 30, "percent_of_heat": 1.3}, {"branch": 3, "at": "q = (0, 1/13, 1/9)", "equivalent_wavevectors": 4, "frequency_cm-1": 46, "speed_km_per_s": 5.6, "lifetime_ps": 16, "percent_of_heat": 1.3}, {"branch": 3, "at": "q = (1/9, 0, −1/9)", "equivalent_wavevectors": 2, "frequency_cm-1": 39, "speed_km_per_s": 4.9, "lifetime_ps": 32, "percent_of_heat": 1.1}], "heat_capacity_weighted_anharmonic_linewidth_percent_of_frequency": 3.0, "cubic_forces_at_classical_thermal_displacements_percent_of_harmonic": 22, "four_phonon_percent_of_heat_carrying_phonons_scattering": 12, "tunnelling_percent_of_conductivity": 5}, "structure": {"cell": {"a": 6.43, "b": 4.43, "c": 6.546, "beta": 93.71}, "sites": [["Sr", "4i", 0.1983, 0, 0.7594], ["O", "4g", 0, 0.3318, 0], ["F", "4i", 0.1845, 0, 0.3753]], "relaxed_in": "r²SCAN", "starting_structure": "a calculated one from the Open Quantum Materials Database"}, "ground_state": {"method": "r²SCAN", "program": "dft", "energy_above_hull_meV_per_atom": 22, "magnetic_order": "none"}, "notes_on_the_results": {"notes": ["The direction of the lowest principal value lies along b.", "The conductivity would be 1% lower in the relaxation-time approximation.", "Our own correction for the longest sound waves, which phono3py's mesh samples poorly, gives 10% of the conductivity.", "The grains' walls are taken to scatter every phonon. The conductivity in grains includes 0.24 W/(m K) of tunnelling, which was calculated again with the walls' scattering added to the modes' widths. The values by axis within one grain include tunnelling.", "Tunnelling isn't calculated again for the mean value with one isotope of each element, but is held at 0.24 W/(m K).", "No value is given without four-phonon scattering, since it came out over three times as high or unphysical, as can happen where a mode has almost no three-phonon decay on the mesh.", "By the fitted force constants, the lowest optical mode at Γ is 110 cm⁻¹, moving the atoms mostly along b, with 91% of its kinetic energy on Sr; and the lowest mode of the waves that double the cell, at q = (0, 0, 1/2), is 55 cm⁻¹, moving the atoms mostly along a, with 78% of its kinetic energy on Sr and 15% on O. A mode can be low because its atoms are heavy, so these shares needn't show which atom is held most loosely.", "A separate calculation of its harmonic spectrum, by frozen waves, found no imaginary mode at its own wavevectors."]}, "run_times": {"this_property": ["Drawing of randomly displaced supercells: 2 s on 4 vCPUs (Intel Xeon).", "r²SCAN single point, 248 runs: from 4 s (18 atoms, 2×2×2 k-mesh) to 15 s (30 atoms, 8 k-points) on 4 vCPUs (AMD EPYC), summing to 34 min.", "r²SCAN DFPT permittivity and Born charges with their ground state (6 atoms, 100 k-points, further k-points of its own for the field's response): 16 s on 4 vCPUs (AMD EPYC).", "phono3py and FourPhonon, phonon Boltzmann transport with three-phonon scattering and randomly sampled four-phonon processes, after a fit of force constants to given forces (6 atoms, 2,106 three-phonon q-points): 5.8 min on 16 vCPUs (Intel Xeon).", "Together these used 3.8 vCPU-hours."]}}